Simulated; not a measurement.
{"material": "amorphous SiO₂/largely crystalline HfO₂ with an oxide layer of 75% Al and 25% Ac", "family": "dipole layers between amorphous silica and largely crystalline hafnia", "design": {"dopant": "Ac", "codopant": "Al", "share": 75}, "added_cations_1e14_per_cm2": {"Ac": 1.81, "Al": 5.44}, "method": "Learned potentials made this structure. NEP89 quenched the two films, and PET-MAD relaxed them, and then, with every mass set to 25 u, melted the middle of the stack at 5000 K, held it at 3200 K for 4.5 ps, cooled it to 1400 K in 9 ps and then to 100 K, and relaxed it. r²SCAN at 500 eV (PAW, Γ point, dipole correction) then relaxed it for up to 12 steps, towards 0.12 eV/Å. Atoms tagged 0 stayed where the potentials put them, and those tagged 2 moved as one body. The undoped stacks' and crystalline oxides' values were calculated beforehand in the DFT code, with the same PAW files. A threshold shift is the vacuum step of a blank, which is the same stack with a layer of HfO₂, less this stack's.", "check_against_measurements": "This method missed its check: for six elements, differences between mean shifts were 0.32 V off, where 0.25 was allowed and predicting no change gives 0.44. That supports a large change's direction, and not its size. The other quantities are unchecked. No measured shift was compared for Ac. Measured with Al alone, in other stacks: +40 mV for each 10¹⁴/cm² (Suarez-Segovia et al., IEEE Electron Device Letters), and +0.12 V for 0.56 nm of its oxide (Zheng et al., IEEE Transactions on Electron Devices, 2022).", "limits": "There is no silicon channel, gate metal or fixed charge, and the layer was put at the interface by hand. The potentials have no explicit long-range electrostatics. PET-MAD's energies favour large dipoles more than r²SCAN's do, so it probably exaggerates differences between layers. The slab's free faces can set its gap. The melt's height is fixed by an assumed volume for each oxide, which the added thickness mostly repeats.", "note": "This is one small glass. Its step scatters from glass to glass by 0.6 to 1.2 V, depending on the layer, so only the mean of many is a prediction. A state's shares are as the DFT code divides it among the atoms, and another division would give other shares.", "zero_of_the_shifts": "The blank only adds HfO₂ to HfO₂, which should shift nothing, yet its vacuum step lies 0.26 ± 0.05 V from that of the stack with no layer, for an unknown cause. So the zero of these shifts is unsure by about that much, and those from the blank were mostly more negative than the measured ones. This layer's mean shift is negative from the blank and positive from the stack with no layer, so the calculation doesn't show which way it moves a threshold.", "threshold_shift_of_all_cells_V": {"mean": -0.082, "standard_error": 0.082, "cells": 128, "mean_from_the_stack_with_no_layer": 0.183}, "r2SCAN": {"vacuum_step_hafnia_less_silica_eV": -1.006, "slab_gap_eV": 4.24, "highest_filled_state_shares": {"O": 0.93, "Si": 0.01, "Hf": 0.01, "Al": 0.03, "Ac": 0.02}, "lowest_empty_state_shares": {"O": 0.44, "Si": 0.0, "Hf": 0.54, "Al": 0.01, "Ac": 0.01}, "threshold_shift_V": -0.683, "largest_force_left_eV_per_angstrom": 0.096, "dopants": {"Ac": {"effective_coordination_number": 5.43, "oxygen_bond_angstrom": 2.526, "share_of_its_oxygens_on_Si": 0.42, "share_of_its_oxygens_on_Hf": 0.5}, "Al": {"effective_coordination_number": 4.15, "oxygen_bond_angstrom": 1.785, "share_of_its_oxygens_on_Si": 0.45, "share_of_its_oxygens_on_Hf": 0.45}}, "Si_O_Si_bridges": 42, "oxygens_on_one_Si": 12, "O_O_bonds": 0}, "structure_from_the_learned_potentials": {"cell_angstrom": [10.5, 10.5, 29.0], "elements": "O O O O O O O O O Si O O Si Si O Si Si Si O O O O O O O Si O O O O O Si O O O O O O O O O O Si Si Si O Si O O O Si O O O Si Si O O Si Si Si O Si O Si Si O O Si O Si Si O Hf O O O O O O O Hf Hf O O O Hf Hf O Hf O O O Hf Hf O Hf O O O Hf O O O O O O Hf O O O O Hf O O Hf O Hf Hf O O O O Hf O Hf O O O O O Hf O Hf Hf O Hf Hf O Hf O Hf O O Al Ac Al Al O O O O O Al Al O O O O O Al O Ac O", "tags": "10010001001010111010110111011000110111100011001000000010111011111011000022212112122111212112221111111212121121222111112212211211122222122122212211111111111111111111", "positions_angstrom": [[4.429, 2.998, 8.744], [7.977, 2.748, 7.112], [0.426, 9.484, 7.694], [2.172, 0.322, 12.075], [2.584, 2.646, 5.984], [4.185, 0.449, 6.445], [9.515, 9.741, 5.507], [1.712, 5.932, 10.17], [2.039, 4.202, 8.011], [7.746, 1.691, 8.307], [2.41, 2.45, 10.384], [6.371, 1.012, 7.85], [3.327, 1.857, 9.201], [0.568, 9.525, 6.068], [5.483, 3.825, 13.692], [5.089, 4.355, 9.418], [2.046, 6.478, 11.666], [9.56, 9.828, 8.482], [6.287, 7.066, 11.478], [1.297, 8.131, 5.57], [8.412, 5.879, 10.51], [6.663, 10.347, 10.451], [8.597, 4.931, 5.87], [8.853, 7.516, 12.348], [7.569, 2.197, 9.841], [1.088, 4.019, 13.493], [0.085, 3.268, 6.482], [7.439, 5.515, 13.15], [5.031, 8.057, 13.595], [8.351, 9.051, 7.726], [9.152, 0.88, 8.312], [5.559, 10.349, 7.103], [3.703, 2.358, 12.675], [1.206, 7.946, 11.943], [2.138, 6.81, 7.746], [4.221, 0.693, 9.864], [9.719, 9.289, 10.01], [6.158, 1.926, 12.04], [1.717, 5.318, 12.72], [9.245, 4.48, 8.454], [2.243, 1.184, 8.137], [7.773, 6.522, 7.821], [7.744, 6.467, 11.866], [4.905, 7.716, 12.018], [9.147, 3.828, 6.946], [1.614, 5.299, 5.688], [5.11, 3.113, 12.282], [8.038, 7.598, 5.485], [1.598, 0.23, 5.735], [6.657, 4.666, 9.081], [1.607, 3.85, 6.492], [4.051, 5.562, 9.004], [10.165, 6.702, 6.85], [6.602, 9.758, 5.964], [7.266, 1.217, 11.101], [1.216, 6.734, 6.411], [1.09, 2.694, 12.556], [6.155, 5.728, 15.439], [5.192, 9.906, 9.879], [2.69, 1.112, 6.567], [6.727, 4.67, 14.361], [3.612, 6.762, 11.847], [8.824, 0.164, 13.398], [4.574, 8.92, 10.984], [2.299, 1.889, 11.887], [8.066, 5.465, 9.002], [5.001, 4.124, 11.046], [8.576, 1.015, 12.015], [8.619, 6.443, 6.449], [5.19, 9.317, 8.335], [2.451, 5.576, 8.759], [8.099, 9.102, 6.114], [5.422, 4.09, 21.698], [3.953, 7.59, 23.085], [2.657, 2.343, 23.46], [4.725, 4.149, 17.997], [5.099, 9.34, 23.511], [9.119, 6.153, 18.652], [7.413, 3.475, 17.787], [7.952, 4.091, 21.508], [6.833, 5.86, 19.875], [6.539, 5.84, 21.989], [1.288, 2.343, 21.985], [1.44, 9.454, 19.842], [5.928, 2.277, 16.091], [4.204, 0.888, 17.712], [1.29, 9.342, 21.983], [8.01, 2.051, 16.245], [10.35, 2.34, 23.512], [2.89, 0.65, 19.357], [9.788, 3.141, 16.566], [2.658, 9.345, 23.458], [2.656, 5.846, 23.459], [3.952, 0.59, 23.088], [8.227, 4.352, 19.346], [4.092, 2.374, 19.696], [3.066, 4.185, 19.369], [6.846, 0.533, 17.71], [1.482, 0.611, 17.791], [3.452, 5.487, 15.97], [5.256, 9.497, 17.627], [2.702, 7.592, 21.501], [1.043, 7.674, 17.947], [5.097, 5.839, 23.511], [1.593, 2.308, 19.839], [7.907, 5.843, 23.464], [6.858, 2.205, 19.884], [5.608, 2.388, 18.25], [0.172, 4.092, 21.699], [6.652, 9.415, 19.795], [0.173, 7.592, 21.698], [10.351, 9.342, 23.511], [9.203, 7.591, 23.091], [9.498, 8.486, 16.775], [9.578, 2.947, 19.487], [4.895, 6.026, 17.056], [0.532, 5.475, 16.353], [0.126, 9.523, 18.101], [3.951, 4.089, 23.089], [7.953, 0.592, 21.506], [8.79, 6.143, 15.944], [7.909, 2.343, 23.466], [7.954, 7.59, 21.506], [0.362, 2.369, 18.132], [1.634, 5.725, 19.904], [6.54, 2.342, 21.991], [3.834, 9.212, 19.017], [2.531, 9.315, 14.395], [6.571, 7.809, 17.663], [2.702, 0.592, 21.502], [5.424, 0.592, 21.699], [9.205, 0.59, 23.089], [0.174, 0.592, 21.695], [1.288, 5.843, 21.985], [2.464, 7.542, 19.378], [5.099, 2.34, 23.515], [6.54, 9.341, 21.988], [8.002, 0.467, 19.405], [5.426, 7.59, 21.698], [9.202, 4.091, 23.092], [7.908, 9.344, 23.464], [7.756, 7.601, 19.325], [2.7, 4.092, 21.504], [10.35, 5.842, 23.513], [9.539, 4.614, 15.515], [3.898, 1.672, 15.294], [2.006, 4.633, 16.2], [10.076, 6.754, 17.128], [5.047, 10.062, 15.581], [3.884, 6.239, 18.872], [10.253, 9.79, 12.968], [8.915, 1.012, 14.771], [10.132, 4.417, 13.91], [1.565, 9.5, 12.993], [4.072, 8.715, 14.923], [7.873, 3.728, 15.005], [4.276, 7.947, 16.521], [9.17, 9.208, 19.444], [9.391, 0.833, 17.864], [1.997, 3.553, 14.794], [9.965, 8.587, 11.567], [2.037, 3.609, 17.664], [7.578, 7.955, 15.176], [7.668, 9.608, 13.578]]}, "structure_after_r2SCAN": {"cell_angstrom": [10.5, 10.5, 29.0], "elements": "O O O O O O O O O Si O O Si Si O Si Si Si O O O O O O O Si O O O O O Si O O O O O O O O O O Si Si Si O Si O O O Si O O O Si Si O O Si Si Si O Si O Si Si O O Si O Si Si O Hf O O O O O O O Hf Hf O O O Hf Hf O Hf O O O Hf Hf O Hf O O O Hf O O O O O O Hf O O O O Hf O O Hf O Hf Hf O O O O Hf O Hf O O O O O Hf O Hf Hf O Hf Hf O Hf O Hf O O Al Ac Al Al O O O O O Al Al O O O O O Al O Ac O", "tags": "10010001001010111010110111011000110111100011001000000010111011111011000022212112122111212112221111111212121121222111112212211211122222122122212211111111111111111111", "positions_angstrom": [[4.449, 3.016, 8.617], [7.977, 2.748, 7.112], [0.426, 9.484, 7.694], [2.033, 0.382, 11.853], [2.584, 2.646, 5.984], [4.185, 0.449, 6.445], [9.515, 9.741, 5.507], [1.671, 5.942, 10.14], [2.039, 4.202, 8.011], [7.746, 1.691, 8.307], [2.436, 2.57, 10.284], [6.371, 1.012, 7.85], [3.349, 1.908, 9.142], [0.568, 9.525, 6.068], [5.321, 3.937, 13.571], [5.088, 4.345, 9.359], [1.993, 6.529, 11.623], [9.56, 9.828, 8.482], [6.227, 7.181, 11.383], [1.297, 8.131, 5.57], [8.384, 5.93, 10.495], [6.65, 10.385, 10.438], [8.597, 4.931, 5.87], [8.778, 7.581, 12.328], [7.526, 2.242, 9.81], [0.973, 4.066, 13.372], [0.085, 3.268, 6.482], [7.281, 5.634, 13.074], [4.916, 8.077, 13.556], [8.351, 9.051, 7.726], [9.152, 0.88, 8.312], [5.559, 10.349, 7.103], [3.641, 2.325, 12.572], [1.17, 8.0, 11.915], [2.138, 6.81, 7.746], [4.243, 0.764, 9.828], [9.703, 9.295, 10.003], [6.151, 1.958, 12.048], [1.63, 5.399, 12.688], [9.245, 4.48, 8.454], [2.243, 1.184, 8.137], [7.773, 6.522, 7.821], [7.666, 6.556, 11.808], [4.832, 7.773, 11.969], [9.147, 3.828, 6.946], [1.614, 5.299, 5.688], [5.046, 3.109, 12.222], [8.038, 7.598, 5.485], [1.598, 0.23, 5.735], [6.657, 4.666, 9.081], [1.607, 3.85, 6.492], [4.051, 5.562, 9.004], [10.165, 6.702, 6.85], [6.602, 9.758, 5.964], [7.249, 1.266, 11.079], [1.216, 6.734, 6.411], [1.028, 2.766, 12.405], [5.953, 5.822, 15.334], [5.178, 9.951, 9.868], [2.69, 1.112, 6.567], [6.538, 4.781, 14.259], [3.565, 6.795, 11.76], [8.796, 0.274, 13.294], [4.5, 9.018, 10.988], [2.233, 1.951, 11.751], [8.066, 5.465, 9.002], [4.952, 4.077, 10.961], [8.622, 1.124, 11.903], [8.619, 6.443, 6.449], [5.19, 9.317, 8.335], [2.451, 5.576, 8.759], [8.099, 9.102, 6.114], [5.193, 4.25, 21.437], [3.723, 7.75, 22.824], [2.428, 2.503, 23.2], [4.475, 4.29, 17.741], [4.87, 9.5, 23.25], [9.009, 6.221, 18.47], [7.178, 3.658, 17.568], [7.722, 4.252, 21.247], [6.697, 6.002, 19.608], [6.31, 6.0, 21.728], [1.059, 2.503, 21.725], [1.231, 9.589, 19.585], [5.723, 2.371, 15.88], [4.065, 0.956, 17.537], [1.06, 9.502, 21.722], [7.811, 2.169, 16.058], [10.121, 2.5, 23.251], [2.698, 0.787, 19.126], [9.569, 3.324, 16.448], [2.428, 9.505, 23.197], [2.426, 6.006, 23.198], [3.723, 0.75, 22.827], [8.041, 4.46, 19.121], [3.837, 2.531, 19.441], [2.849, 4.361, 19.137], [6.731, 0.764, 17.533], [1.327, 0.752, 17.533], [3.228, 5.768, 15.829], [5.175, 9.612, 17.615], [2.473, 7.752, 21.24], [0.883, 7.813, 17.666], [4.868, 5.999, 23.25], [1.325, 2.443, 19.612], [7.677, 6.003, 23.204], [6.585, 2.392, 19.662], [5.388, 2.552, 18.012], [-0.057, 4.253, 21.438], [6.475, 9.574, 19.493], [-0.056, 7.752, 21.437], [10.121, 9.502, 23.25], [8.974, 7.752, 22.83], [9.153, 8.526, 16.781], [9.181, 2.762, 19.269], [4.711, 6.189, 16.934], [0.372, 5.616, 16.071], [-0.068, 9.642, 17.902], [3.722, 4.249, 22.828], [7.723, 0.752, 21.245], [8.609, 6.233, 15.746], [7.679, 2.504, 23.205], [7.724, 7.751, 21.246], [0.165, 2.456, 17.915], [1.41, 5.903, 19.644], [6.31, 2.502, 21.73], [3.674, 9.382, 18.954], [2.553, 9.58, 14.277], [6.366, 7.847, 17.483], [2.473, 0.752, 21.241], [5.195, 0.752, 21.438], [8.976, 0.75, 22.828], [-0.056, 0.752, 21.434], [1.058, 6.003, 21.724], [2.302, 7.697, 19.114], [4.87, 2.501, 23.254], [6.311, 9.501, 21.727], [7.927, 0.77, 19.172], [5.197, 7.751, 21.437], [8.973, 4.251, 22.831], [7.679, 9.504, 23.203], [7.669, 7.762, 19.057], [2.47, 4.252, 21.243], [10.12, 6.002, 23.252], [9.371, 4.725, 15.305], [3.699, 1.552, 15.13], [1.861, 4.787, 16.006], [9.898, 6.834, 16.923], [5.12, 10.017, 15.507], [3.733, 6.344, 18.783], [10.22, 9.852, 12.938], [8.852, 1.141, 14.65], [9.984, 4.413, 13.721], [1.53, 9.604, 12.885], [3.987, 8.776, 14.901], [7.702, 3.824, 14.829], [3.977, 8.125, 16.563], [9.011, 9.441, 19.299], [9.266, 0.909, 17.546], [1.878, 3.617, 14.674], [9.917, 8.63, 11.572], [1.791, 3.784, 17.478], [7.365, 8.081, 15.002], [7.596, 9.758, 13.377]]}, "run_times": ["melt and quench of 2 cells with the learned potential PET-MAD, 64 runs (164 atoms): 2,962 to 7,570 s each on 4 vCPUs (AMD EPYC).", "r²SCAN relaxation, 128 runs (164 atoms): 256 to 1,338 s each on 16 vCPUs (AMD EPYC, Intel Xeon).", "HSE06 single point, 4 runs (164 atoms): 573 to 1,251 s each on 16 vCPUs (AMD EPYC, Intel Xeon)."]}